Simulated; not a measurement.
{"series": "Ti in the voids of amorphous equal alloys of Zr", "what_changes": "the other metal", "about": "These values are gathered from the members' own records, and the series may have further members that aren't given here. A pair of members is compared in the methods that have both. The methods disagree on it if two put it in opposite orders, each by more than any stated margin, and it's otherwise too close to tell if one is within that margin. Signs are counted likewise. A percentage is null where the mean size is within the margin. Agreement between methods doesn't show that they're right.", "quantities": [{"quantity": "the mean solution energy of an extra atom that was put into a void, against its element, in eV", "methods_and_checks": ["Plane-wave PAW DFT, on paths that a learned potential proposed, in cells of 100 to 120 atoms that learned potentials quenched. The other methods are single points on them, and PBEsol's and RPBE's are scaled to their own volumes. This missed its check. In 16 scored cases in glasses of metals alone, the main method's mean barrier was on average 48% from the measured activation energy of diffusion (Hahn et al., 1987; Dörner and Mehrer, 1991; Sharma et al., 1994; Faupel et al., 2003; Rigoni et al., 2024), and too low in all, where our mark was 20%. So these single hops' barriers and rates shouldn't be taken for those of long-range diffusion. Changes between guests in one glass were off by a mean of 0.18 eV, or 65% of their measured size, and 8 of the 8 over 0.3 eV had the right sign. Ag's mean barrier in CuZr was 32% over a doubtful measurement that we had set aside beforehand. No solution energy was checked. Sites differ, so in nitrides and carbides a case's mean solution energy has a standard error of about 0.24 eV (34% of its typical size), and its mean barrier one of 0.23 eV (18%). In other hosts those are 0.16 eV (26%) and 0.18 eV (16%)."], "members": [{"member": "amorphous Co₅₀Zr₅₀"}, {"member": "amorphous Cu₅₀Zr₅₀", "note": "In 2 of 6 places it took a host atom's site.", "RPBE": 0.56}, {"member": "amorphous Ru₅₀Zr₅₀", "note": "In 2 of 6 places it took a host atom's site. Its record has doubts on 1 of 6 places.", "PBEsol": -0.21}]}, {"quantity": "the mean barrier of the lowest single hop that was found from where it came to rest, in eV", "methods_and_checks": ["Plane-wave PAW DFT, on paths that a learned potential proposed, in cells of 100 to 120 atoms that learned potentials quenched. The other methods are single points on them, and PBEsol's and RPBE's are scaled to their own volumes. This missed its check. In 16 scored cases in glasses of metals alone, the main method's mean barrier was on average 48% from the measured activation energy of diffusion (Hahn et al., 1987; Dörner and Mehrer, 1991; Sharma et al., 1994; Faupel et al., 2003; Rigoni et al., 2024), and too low in all, where our mark was 20%. So these single hops' barriers and rates shouldn't be taken for those of long-range diffusion. Changes between guests in one glass were off by a mean of 0.18 eV, or 65% of their measured size, and 8 of the 8 over 0.3 eV had the right sign. Ag's mean barrier in CuZr was 32% over a doubtful measurement that we had set aside beforehand. No solution energy was checked. Sites differ, so in nitrides and carbides a case's mean solution energy has a standard error of about 0.24 eV (34% of its typical size), and its mean barrier one of 0.23 eV (18%). In other hosts those are 0.16 eV (26%) and 0.18 eV (16%)."], "members": [{"member": "amorphous Co₅₀Zr₅₀"}, {"member": "amorphous Cu₅₀Zr₅₀", "note": "In 2 of 6 places it took a host atom's site.", "r²SCAN": 0.7, "PBEsol": 0.7, "RPBE": 0.64}, {"member": "amorphous Ru₅₀Zr₅₀", "note": "In 2 of 6 places it took a host atom's site. Its record has doubts on 1 of 6 places.", "r²SCAN": 1.14, "PBEsol": 1.23, "RPBE": 1.11}]}, {"quantity": "the mean energy at that hop's top, against the guest's element, in eV", "methods_and_checks": ["Plane-wave PAW DFT, on paths that a learned potential proposed, in cells of 100 to 120 atoms that learned potentials quenched. The other methods are single points on them, and PBEsol's and RPBE's are scaled to their own volumes. This missed its check. In 16 scored cases in glasses of metals alone, the main method's mean barrier was on average 48% from the measured activation energy of diffusion (Hahn et al., 1987; Dörner and Mehrer, 1991; Sharma et al., 1994; Faupel et al., 2003; Rigoni et al., 2024), and too low in all, where our mark was 20%. So these single hops' barriers and rates shouldn't be taken for those of long-range diffusion. Changes between guests in one glass were off by a mean of 0.18 eV, or 65% of their measured size, and 8 of the 8 over 0.3 eV had the right sign. Ag's mean barrier in CuZr was 32% over a doubtful measurement that we had set aside beforehand. No solution energy was checked. Sites differ, so in nitrides and carbides a case's mean solution energy has a standard error of about 0.24 eV (34% of its typical size), and its mean barrier one of 0.23 eV (18%). In other hosts those are 0.16 eV (26%) and 0.18 eV (16%)."], "members": [{"member": "amorphous Co₅₀Zr₅₀"}, {"member": "amorphous Cu₅₀Zr₅₀", "note": "In 2 of 6 places it took a host atom's site.", "PBEsol": 1.26, "RPBE": 1.2}, {"member": "amorphous Ru₅₀Zr₅₀", "note": "In 2 of 6 places it took a host atom's site. Its record has doubts on 1 of 6 places.", "r²SCAN": 1.05, "PBEsol": 1.02, "RPBE": 1.02}]}]}